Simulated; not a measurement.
{"film": "amorphous In–Ga–Zn oxide (In:Ga:Zn = 3:2:1)", "defect": "an oxygen vacancy", "method": "Plane-wave PAW DFT in VASP 6.6.1, with the potentials In_d, Ga_d_GW, Zn, O and H, at 450 eV, in a periodic amorphous cell of about 72 metal atoms, made self-consistent at the one k-point (¼, ¼, ¼). Each run begins with a rough one in PBEsol, which in a charged cell gives a BRMIX warning, as it starts from neutral atoms. Every run is a single point at a structure that r²SCAN relaxed in our DFT code, in a cell that a learned potential had quenched. A defect's structure is a minimum from a search about one site. It needn't be the lowest there, nor its charge the stable one. The cell has one defect for about 100 O, and a uniform background cancels any charge. Its O are matched to the perfect film's by the least movement, which also names any vacant site, and a distance from the defect is from the nearest of that site and its H. r²SCAN and LAK are meta-GGAs, and HSE06 is a screened hybrid. A hyperfine coupling, as ESR or ENDOR sees it, is between the cell's one unpaired electron and a nucleus, with the atoms at rest, scalar relativity and no spin–orbit coupling. It has an isotropic (Fermi contact) part and a dipolar one, and its principal values include both. The core's polarisation is included for O, and left out for the metals. The nuclear g-factors are 5.586 for ¹H, −0.758 for ¹⁷O, 1.231 for ¹¹⁵In, 1.344 for ⁶⁹Ga and 0.350 for ⁶⁷Zn, from PySCF's table. An atom's spin is that within its own sphere, so the atoms' spins add up to less than one, and H's small sphere holds only about 37% of a neutral H atom's. The spread is the share of the atoms over which the spin lies, by the participation ratio of their spins' sizes. The pattern's standard deviation is that in field of all the ESR lines together, resolved splittings included, from the couplings of all the cell's In, Ga and H, taken as those isotopes, over all directions, at a g of 2 and in a much greater field. It isn't one line's width, and where one nucleus gives most of it, ESR may see separate lines. In, Ga and Zn count as bonded to O within 2.65, 2.35 and 2.5 Å, and to H within 2.45, 2.2 and 2.25, and H to O within 1.3.", "film's_making": "The film is modelled by 8 cubic, periodic and stoichiometric cells of 174 atoms, with no surface and no hydrogen of their own. A learned potential cooled each from a melt, at 10 K/ps from 1,900 to 700 K, at no pressure. r²SCAN relaxed the cells to zero pressure, though a cube keeps a shear stress of about 1 GPa, and aged them: it put a vacancy (neutral, and +2) or a proton at each O, or a hydride beside each metal atom, relaxed, undid that and relaxed again, and kept any form that was over 0.04 eV lower with no O–O or metal–metal bond. A wider search can still find lower ones. A sputtered or ALD film isn't made so, and its structure may differ.", "known_errors": "Such a form is almost never the stable one, and many sites have none. Of about 2,100, 99% lay over the mean of the two neighbouring charges in HSE06, and a neutral H atom by 1.7 to 3.2 eV. In eight small radicals in r²SCAN, each element's largest principal values were on average within 3% of those of PySCF with all electrons. In another, whose spin lies in a p orbital of O, r²SCAN's isotropic part there was 50% too large, and HSE06's 4%. At a Zn with spin in its d shell, the core's term that is left out can exceed the isotropic coupling. In six defects' cells in r²SCAN, four k-points moved the largest isotropic coupling by at most 3%, though in three the gap closed, so a larger cell, which wasn't tried, might not hold the electron so. LAK's and HSE06's values are at r²SCAN's structure, and would differ at their own. No second code has repeated a film.", "lab_check": "Against the largest principal values at ten nuclei, of interstitial Zn in ZnSe, H in CaF₂, muonium in MgO and the radicals ZnH, GaO and InO, HSE06's median miss was 5%, with eight within 30%, which passes our bars of 15% and three quarters. r²SCAN's was 5%, and LAK's 6%. But the only Ga and In among them, in GaO and InO, were 46 and 68% too small in HSE06, 30 and 44% in r²SCAN, and 10 and 12% in LAK. We found no measured coupling of a vacancy, or in a film.", "series": "Hyperfine couplings: oxygen vacancies in amorphous In–Ga–Zn oxide (In:Ga:Zn = 3:2:1)", "cell": {"name": "cell 2, site 109", "atoms_with_no_defect": "In36 Ga24 Zn12 O102", "side_Å": 13.08, "film's_density_g/cm³": 6.15}, "charge": "+1", "metals_about_the_vacant_site_in_the_perfect_film": "In3Ga", "atoms_within_4_Å_of_the_defect_or_described_below,_by_their_numbers_in_this_cell,_xyz_in_Å": "the vacant site: 0.00 0.00 0.00; In 13: -1.12 0.36 1.10; Ga 37: 1.09 1.55 -0.78; O 113: 0.13 -1.43 1.67; O 126: 2.23 0.06 -0.68; O 99: -0.59 2.28 -0.04; O 125: 1.29 1.47 1.39; In 21: -0.85 -0.68 -2.26; O 152: 0.28 1.10 -2.44; In 26: 2.19 -1.26 0.95; O 119: -1.23 -2.33 -1.04; O 77: -2.49 0.61 -1.63; O 158: -3.07 -0.47 0.92; Zn 69: -0.93 -3.01 0.97; O 144: -1.37 1.65 2.70; O 135: 0.84 -1.79 -2.84; Zn 64: 0.06 2.93 1.85; In 35: 0.81 -3.34 -1.51; O 132: 2.28 -3.15 0.07; O 109: 2.19 3.02 -1.10; Ga 53: 2.83 1.42 2.31; Ga 49: -3.89 -0.24 -0.79; In 17: -2.17 3.37 -0.87; In 5: -2.98 -3.59 -1.05", "about_this_form": ["In r²SCAN this form's highest filled level lies over the conduction edge or within 0.6 eV of it, so in a larger cell the band may take its electrons."], "electrons": "one more than O²⁻, OH⁻, H⁻ and H₂ need", "spin's_spread": {"r²SCAN": 0.167, "LAK": 0.131, "HSE06": 0.106}, "atom_with_the_most_spin_in_its_sphere": {"r²SCAN": "In 13", "LAK": "In 13", "HSE06": "In 13"}, "nuclei,_which_are_any_H_and_the_atoms_with_the_most_spin_or_contact_density": [{"nucleus": "¹¹⁵In of atom 13", "neighbours": "O at 2.07, 2.13, 2.26 and 2.29 Å; nearest metal Zn at 2.93 Å", "from_the_defect_Å": 1.61, "in_the_perfect_film": "O at 2.13, 2.13, 2.15, 2.18, 2.21 and 2.29 Å; nearest metal Ga at 3.01 Å", "moved_from_there_Å": 1.05, "spin_in_s,_p_and_d": {"r²SCAN": "0.087 0.022 0.000", "LAK": "0.102 0.028 -0.002", "HSE06": "0.114 0.025 0.001"}, "isotropic_coupling_MHz": {"r²SCAN": 2773, "LAK": 3031, "HSE06": 3323}, "principal_values_MHz": {"r²SCAN": [2750, 2752, 2816], "LAK": [3000, 3003, 3090], "HSE06": [3295, 3297, 3379]}}, {"nucleus": "¹⁷O of atom 113", "neighbours_(and_how_many_O_each_metal_has)": "Zn at 2.02 Å (4 O), In at 2.20 Å (5 O), In at 2.26 Å (4 O), In at 2.28 Å (6 O)", "from_the_defect_Å": 2.2, "in_the_perfect_film": "Zn at 1.94 Å (4 O), In at 2.09 Å (5 O), In at 2.10 Å (5 O)", "moved_from_there_Å": 0.99, "spin_in_s,_p_and_d": {"r²SCAN": "0.009 0.015 0.000", "LAK": "0.010 0.021 0.000", "HSE06": "0.012 0.015 0.000"}, "isotropic_coupling_MHz": {"r²SCAN": -87, "LAK": -92, "HSE06": -108}, "principal_values_MHz": {"r²SCAN": [-84, -85, -93], "LAK": [-89, -89, -99], "HSE06": [-104, -105, -115]}}, {"nucleus": "¹⁷O of atom 158", "neighbours_(and_how_many_O_each_metal_has)": "Ga at 1.88 Å (4 O), Ga at 1.91 Å (4 O), In at 2.13 Å (4 O)", "from_the_defect_Å": 3.24, "in_the_perfect_film": "Ga at 1.86 Å (4 O), Ga at 1.89 Å (4 O), In at 2.13 Å (6 O)", "moved_from_there_Å": 0.14, "spin_in_s,_p_and_d": {"r²SCAN": "0.005 0.015 0.000", "LAK": "0.006 0.019 0.000", "HSE06": "0.007 0.017 0.000"}, "isotropic_coupling_MHz": {"r²SCAN": -51.5, "LAK": -53.6, "HSE06": -60.9}, "principal_values_MHz": {"r²SCAN": [-48.2, -48.6, -57.6], "LAK": [-50.0, -50.4, -60.5], "HSE06": [-56.9, -57.3, -68.5]}}, {"nucleus": "¹¹⁵In of atom 17", "neighbours": "O at 2.02, 2.10, 2.10 and 2.16 Å; nearest metal In at 3.34 Å", "from_the_defect_Å": 4.11, "in_the_perfect_film": "O at 2.02, 2.07, 2.11, 2.22 and 2.54 Å; nearest metal In at 3.11 Å", "moved_from_there_Å": 1.06, "spin_in_s,_p_and_d": {"r²SCAN": "0.016 0.002 0.000", "LAK": "0.015 0.002 0.000", "HSE06": "0.018 0.003 0.000"}, "isotropic_coupling_MHz": {"r²SCAN": 494, "LAK": 440, "HSE06": 513}, "principal_values_MHz": {"r²SCAN": [491, 492, 499], "LAK": [437, 438, 445], "HSE06": [509, 510, 519]}}, {"nucleus": "¹¹⁵In of atom 5", "neighbours": "O at 2.10, 2.16, 2.17, 2.19 and 2.22 Å; nearest metal Zn at 2.94 Å", "from_the_defect_Å": 4.79, "in_the_perfect_film": "O at 2.10, 2.11, 2.19, 2.20 and 2.24 Å; nearest metal Zn at 3.13 Å", "moved_from_there_Å": 0.06, "spin_in_s,_p_and_d": {"r²SCAN": "0.009 0.001 0.000", "LAK": "0.009 0.001 0.000", "HSE06": "0.010 0.001 0.000"}, "isotropic_coupling_MHz": {"r²SCAN": 291, "LAK": 262, "HSE06": 273}, "principal_values_MHz": {"r²SCAN": [290, 291, 292], "LAK": [260, 262, 263], "HSE06": [271, 272, 274]}}, {"nucleus": "¹¹⁵In of atom 26", "neighbours": "O at 2.09, 2.09, 2.12, 2.20 and 2.47 Å; nearest metal Ga at 3.07 Å", "from_the_defect_Å": 2.7, "in_the_perfect_film": "O at 2.10, 2.16, 2.17, 2.18 and 2.19 Å; nearest metal Ga at 3.11 Å", "moved_from_there_Å": 0.54, "spin_in_s,_p_and_d": {"r²SCAN": "0.007 0.000 0.000", "LAK": "0.007 0.000 0.000", "HSE06": "0.008 0.001 0.000"}, "isotropic_coupling_MHz": {"r²SCAN": 225, "LAK": 198, "HSE06": 237}, "principal_values_MHz": {"r²SCAN": [224, 224, 227], "LAK": [197, 197, 200], "HSE06": [236, 236, 240]}}], "ESR_pattern's_standard_deviation_mT": {"whole": {"r²SCAN": 298.1, "LAK": 320.3, "HSE06": 351.6}, "without_the_nucleus_that_adds_most": {"r²SCAN": 88.9, "LAK": 76.4, "HSE06": 85.7}}, "run_times": ["r²SCAN single point with spin, and hyperfine couplings, in VASP (173 atoms): 2,407 s on 16 vCPUs (Intel Xeon).", "LAK single point with spin, and hyperfine couplings, in VASP (173 atoms): 2,734 s on 16 vCPUs (AMD EPYC).", "HSE06 single point with spin, and hyperfine couplings, in VASP (173 atoms): 3,775 s on 32 vCPUs (AMD EPYC)."]}